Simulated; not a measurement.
{"formula": "Ir2S3", "space_group": "Pbcn", "property": "point defect", "of": {"defect": "S vacancy", "site": ["S", "4c", 0, 0.5452, 0.25]}, "method": {"name": "HSE06 supercell at one k-point, with the atoms held where r²SCAN left them after a search in PBEsol, and corrected for its size", "program": "VASP 6.6.1, with our DFT code for the band gap and the permittivities, our DFT code for the step to the valence-band top, and pydefect 0.10.1 for the correction", "known_error": "Seven anion vacancies' levels were 0.5 eV from measured ones on average. Any check of this hybrid's levels against measurement, here or in the notes, used r²SCAN's step from the supercell's highest filled level to the valence-band top. None was repeated with the hybrid's own step, which is used here. That step is calculated in our DFT code, and is taken to be the same in VASP."}, "caution": "Some of these results are doubtful; see the notes after them.", "structure": {"cell": {"a": 8.502, "b": 6.027, "c": 6.167}, "sites": [["Ir", "8d", 0.1078, 0.2493, 0.0297], ["S", "4c", 0, 0.5452, 0.25], ["S", "8d", 0.1502, 0.1093, 0.391]], "relaxed_in": "r²SCAN", "starting_structure": "a calculated one from the Materials Project"}, "values": {"host_band_gap_eV": 1.78, "stable_charges": null, "transition_levels": [{"charges": "+1/0", "above_valence_band_eV": null, "below_conduction_band_eV": null}, {"charges": "0/-1", "above_valence_band_eV": 1.25, "below_conduction_band_eV": 0.53}, {"charges": "-1/-2", "above_valence_band_eV": 1.41, "below_conduction_band_eV": 0.37}]}, "ground_state": {"method": "r²SCAN", "program": "our DFT code", "energy_above_hull_meV_per_atom": 0, "magnetic_order": "none"}, "notes_on_the_results": {"notes": ["Charges from +2 to −2 were calculated, in a supercell of 80 atoms whose images lie 12.1 Å apart. There, at one mean-value k-point, away from Γ, VASP relaxed 14 defect structures with PBEsol, and then, with r²SCAN, the best at each charge that the defect held. A relaxation stops, often at its first step in the second functional, once it is predicted to gain under 4 meV more in the first or 8 meV in the second, and that gain is counted. One that runs out of steps may have up to 50 meV left. The size correction (after Kumagai and Oba) uses a static permittivity of 16.7 to 18.4 by axis. Of two sites it is on the one that is lowest at a charge of +2, by 0.33 eV in PBEsol. Its other charges were started only there, and on another site its levels may differ.", "VASP then ran HSE06 on five of the defect's structures and on the perfect cell, with the atoms held. Those are the states that were stable in r²SCAN or might become so, and the hybrid hasn't tested any other charge. The valence-band top is the perfect cell's highest level, moved by HSE06's own step from its k-point to the true top, and the gap of 1.8 eV is HSE06's by our DFT code. These values leave out spin–orbit coupling, which narrows the ground state's gap by 0.04 eV. The step from the perfect cell's highest filled level to the valence-band top is 0.34 eV, by two HSE06 runs in our DFT code on r²SCAN's structures: the perfect supercell at its one k-point, and the crystal's own cell on a k-mesh. Having only one k-point shifts that level, usually downwards through the exact exchange, and counting the step from it cancels that error.", "A carrier is widely spread in the hybrid. In so small a cell its exchange with itself and the size correction then make its level too deep, so that isn't settled.", "As the Fermi level rises through the gap, the defect's charge seems to go from +1 to 0, then −1, then −2. (+1/0) isn't settled, and came out 0.20 eV above the valence-band top and 1.58 eV below the conduction-band bottom. (0/−1) lies 1.25 eV above the valence-band top and 0.53 eV below the conduction-band bottom. (−1/−2) lies 1.41 eV above the valence-band top and 0.37 eV below the conduction-band bottom.", "At a charge of +1, with one unpaired electron and 35% of the atoms' spin on two Ir, its 4 nearest Ir (at first 2.31 to 2.42 Å away) move by under 0.05 Å on average. At a charge of 0, its 4 nearest Ir (at first 2.31 to 2.42 Å away) move about 0.05 Å inwards. At a charge of −1, with one unpaired electron and 57% of the atoms' spin on two Ir, its 4 nearest Ir (at first 2.31 to 2.42 Å away) move about 0.05 Å inwards. At a charge of −2, its 4 nearest Ir (at first 2.31 to 2.42 Å away) move by up to 0.9 Å inwards.", "At a charge of +1 a carrier has a wide orbital, which in so small a cell gains up to 0.10 eV too much by exchange with itself, so it may be bound that much less.", "The charge −1 is stable by only 0.08 eV, which is within this method's error, so it may not be stable at all.", "Another form of this crystal is 1 meV per atom lower, so this one may be unstable to a distortion that this supercell can't hold.", "The remaining notes are on the crystal's structure and ground state.", "At its size, the gap in r²SCAN is typically 20 to 40% too narrow, by our tests, and can be under half the real one."]}, "run_times": {"this_property": ["Our DFT code, r²SCAN single point (20 atoms, 36 k-points): 16 s on 4 vCPUs (AMD EPYC).", "Our DFT code, HSE06 single point with band energies (20 atoms, 64 k-points, bands at 3 k-points): 4.0 min on 16 vCPUs (AMD EPYC).", "Our DFT code, r²SCAN single point with band energies (20 atoms, 64 k-points, bands at 4 k-points): 18 s on 4 vCPUs (AMD EPYC).", "Our DFT code, r²SCAN DFPT Γ-point phonons, permittivity and Born charges with their ground state (20 atoms, 72 k-points, further k-points of its own for the field's response): 2.4 min on 16 vCPUs (AMD EPYC).", "pydefect, finite-size charge corrections, 19 runs: 2 to 3 s each on 4 vCPUs, summing to 44 s.", "Our DFT code, HSE06 single point of the perfect supercell for the step to the valence-band top (80 atoms, 1 k-point): 42 s on 16 vCPUs (Intel Xeon).", "Our DFT code, HSE06 single point with band edges for the step to the valence-band top (20 atoms, 48 k-points): 38 s on 16 vCPUs (Intel Xeon).", "Its runs, timed or not, include those on the perfect crystal, and the semilocal search for the defect's structures."]}}